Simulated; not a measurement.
{"formula": "FeGeAsO", "space_group": "P4/nmm", "property": "shifts of the vibrations at Γ with pressure", "method": {"name": "harmonic modes at Γ, from force constants by displacements in r²SCAN+rVV10, in cells with 2% less and more volume, with the shape and atoms relaxed, in the same magnetic order", "program": "The DFT code, with our own scripts for the modes and their slopes", "known_error": "In our only test on a metal, Sb, the slope was nearly twice the measured one, while in 14 insulators without moments, half of 62 measured slopes, all under 10 cm⁻¹ per GPa, were met within 0.4."}, "notes": ["A Grüneisen parameter is −d ln ν/d ln V, and a slope is that times the frequency over the bulk modulus, both at zero pressure and 0 K.", "Under 50 cm⁻¹ neither a Grüneisen parameter nor a slope counts as a value, since a small error in the forces can change them much.", "In our tests, two codes' Grüneisen parameters differed by up to 0.15 for lines above 170 cm⁻¹, and mostly by up to 0.4 for those from 90 to 150, and none under 90 was compared. For a line near 90 cm⁻¹ that pressure softens fast, they were −5.9 and −4.4.", "In our tests on 20 non-magnetic metals in r²SCAN, 1.5 times the k-points along each axis changed the highest line's Grüneisen parameter by 3% or less in 18, and by 10 and 14% in the other two.", "The magnetic order lowers the symmetry, and so splits some lines. Their means are given.", "The k-points can move a metal's low modes far: in our tests a denser mesh raised one by half in one metal, and made a large imaginary one real in another.", "Wavevectors q are in the reciprocal axes of the conventional cell.", "The remaining notes are on the crystal's structure and ground state.", "r²SCAN+rVV10 can give a metal moments that are too large, or that the real one lacks, and can choose the wrong order."], "caution": "Some of these results are doubtful; see the notes after them.", "structure": {"origin_choice": 2, "cell": {"a": 4.118, "c": 8.888}, "sites": [["Fe", "2c", 0.25, 0.25, 0.4969], ["Ge", "2a", 0.75, 0.25, 0], ["As", "2c", 0.25, 0.25, 0.8326], ["O", "2b", 0.75, 0.25, 0.5]], "relaxed_in": "r²SCAN+rVV10", "starting_structure": "a calculated one from the Open Quantum Materials Database"}, "values": {"highest_mode_slope_cm-1_per_GPa": 8.2, "highest_mode_gruneisen_parameter": 0.54, "least_gruneisen_parameter_of_modes_from_50_cm-1": -0.75, "modes": [{"frequency_cm-1": 5, "symmetry": "Eu", "allowed_in": "infrared", "gruneisen_parameter": null, "slope_cm-1_per_GPa": null, "kinetic_energy_and_motion": "Fe 54%, Ge 16%, As 16%"}, {"frequency_cm-1": 76, "symmetry": "A2u", "allowed_in": "infrared", "gruneisen_parameter": 5.9, "slope_cm-1_per_GPa": 15.1, "kinetic_energy_and_motion": "Fe 54%, Ge 17%, As 16%"}, {"frequency_cm-1": 91, "symmetry": "A1g", "allowed_in": "Raman", "gruneisen_parameter": 1.2, "slope_cm-1_per_GPa": 3.8, "kinetic_energy_and_motion": "Fe 100%"}, {"frequency_cm-1": 123, "symmetry": "Eg", "allowed_in": "Raman", "gruneisen_parameter": -0.4, "slope_cm-1_per_GPa": -1.5, "kinetic_energy_and_motion": "As 76%, Ge 24%"}, {"frequency_cm-1": 151, "symmetry": "B1g", "allowed_in": "Raman", "gruneisen_parameter": 0.8, "slope_cm-1_per_GPa": 4.3, "kinetic_energy_and_motion": "Ge 100%"}, {"frequency_cm-1": 166, "symmetry": "Eu", "allowed_in": "infrared", "gruneisen_parameter": 0.0, "slope_cm-1_per_GPa": 0.1, "kinetic_energy_and_motion": "Ge 50%, As 50%"}, {"frequency_cm-1": 169, "symmetry": "A1g", "allowed_in": "Raman", "gruneisen_parameter": 0.3, "slope_cm-1_per_GPa": 1.6, "kinetic_energy_and_motion": "As 100%"}, {"frequency_cm-1": 186, "symmetry": "B1g", "allowed_in": "Raman", "gruneisen_parameter": -0.75, "slope_cm-1_per_GPa": -4.7, "kinetic_energy_and_motion": "O 100%"}, {"frequency_cm-1": 199, "symmetry": "Eg", "allowed_in": "Raman", "gruneisen_parameter": -0.08, "slope_cm-1_per_GPa": -0.5, "kinetic_energy_and_motion": "Fe 95%"}, {"frequency_cm-1": 207, "symmetry": "Eg", "allowed_in": "Raman", "gruneisen_parameter": 0.44, "slope_cm-1_per_GPa": 3.0, "kinetic_energy_and_motion": "Ge 75%, As 24%"}, {"frequency_cm-1": 235, "symmetry": "A2u", "allowed_in": "infrared", "gruneisen_parameter": 0.17, "slope_cm-1_per_GPa": 1.3, "kinetic_energy_and_motion": "As 49%, Ge 49%"}, {"frequency_cm-1": 282, "symmetry": "A2u", "allowed_in": "infrared", "gruneisen_parameter": -0.3, "slope_cm-1_per_GPa": -2.8, "kinetic_energy_and_motion": "O 78%, Fe 20%"}, {"frequency_cm-1": 323, "symmetry": "Eu", "allowed_in": "infrared", "gruneisen_parameter": 1.76, "slope_cm-1_per_GPa": 18.9, "kinetic_energy_and_motion": "O 79%, Fe 21%; stretches Fe–O"}, {"frequency_cm-1": 461, "symmetry": "Eg", "allowed_in": "Raman", "gruneisen_parameter": 0.54, "slope_cm-1_per_GPa": 8.2, "kinetic_energy_and_motion": "O 96%; stretches Fe–O"}], "bulk_modulus_GPa": 30, "percent_change_of_axes_for_1_percent_of_volume": {"a": 0.1, "c": 0.79}}, "ground_state": {"method": "r²SCAN+rVV10", "program": "dft", "energy_above_hull_meV_per_atom": 460, "magnetic_order": "antiferromagnetic"}, "notes_on_the_results": {"notes": ["In frozen waves, with the same functional and other k-points, the mode nearest to the one at 323 cm⁻¹ lies at 282, so that frequency is doubtful.", "If it's really a metal, free electrons largely hide the infrared lines.", "The lowest frequency is too near zero to tell whether the crystal would distort, since for such a vibration a real one under 20 cm⁻¹ can't be told from an imaginary one.", "Its harmonic spectrum, by frozen waves, has a mode of 57i cm⁻¹ at q = (1/4, 1/4, 1/4), so the crystal may distort at 0 K, and all of this is for the undistorted structure. r²SCAN can invent an imaginary mode in a magnetic metal: in our test it gave a stable ferromagnet (hcp Co) a large one, in two programs.", "The remaining notes are on the crystal's structure and ground state.", "In its magnetic order, a distortion strains the crystal by up to 0.4%, which is averaged out in the structure that is given."]}, "run_times": {"this_property": ["r²SCAN+rVV10 relaxation in a fixed cell, 6 runs (16 atoms, 288 k-points, spin-polarised): from 31 s (1 step) to 1.9 min (4 steps) on 16 vCPUs (AMD EPYC), summing to 6.2 min.", "r²SCAN+rVV10 finite-difference Γ-point phonons with their ground state, 3 runs (16 atoms, 288 k-points, spin-polarised): 58 to 80 min each on 16 vCPUs (Intel Xeon), summing to 3.3 h.", "Together these used 54 vCPU-hours."]}}